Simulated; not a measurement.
{"series": "Ru(hfac)2(CO)2* + H* → Ru(hfac)(CO)2* + Hhfac* (Hhfac is hexafluoroacetylacetone (enol), C5H2O2F6) (hfac is hexafluoroacetylacetonate, C5HO2F6) on Ru(0001)", "what_changes": "the layer that covers the face", "about": "These values are gathered from the members' own records, and the series may have further members that aren't given here. A pair of members is compared in the methods that have both. The methods disagree on it if two put it in opposite orders, each by more than any stated margin, and it's otherwise too close to tell if one is within that margin. Signs are counted likewise. A percentage is null where the mean size is within the margin. Agreement between methods doesn't show that they're right.", "quantities": [{"quantity": "the top above the reactants, in eV", "methods_and_checks": ["Plane-wave PAW DFT. rev-vdW-DF2 made the structures and vibrations, from starts that learned potentials proposed, and r²SCAN+rVV10, optB88-vdW and RPBE are single points on those structures. optB88-vdW is close kin to rev-vdW-DF2, so their agreement shows little. RPBE has no dispersion, so it binds large fragments too weakly, to the slab and to each other. A star marks what is adsorbed. Energies are electronic, with no zero-point energy unless they say so. PET-MAD ran with D3 dispersion. A covered cell keeps its whole layer, and no barrier to getting through that is counted. Against 15 barriers of small molecules on Ru, Rh, Ir and NiAl, derived from measurements (three are those of functionals that match molecular beams, one of them RPBE), the mean absolute error was 0.41 eV (46% of the mean size) in rev-vdW-DF2, 0.50 (55%) in r²SCAN+rVV10, 0.35 (39%) in optB88-vdW and 0.16 (18%) in RPBE. On average rev-vdW-DF2 put the 7 from the gas 0.56 eV (77%) too low, the 5 splittings on the surface 0.29 eV (31%) too low and the 3 recombinations 0.28 eV (22%) too high. In rev-vdW-DF2, 29 differences between them of over 0.2 eV (0.87 on average) were 58% off, and 86% had the right sign. So rev-vdW-DF2 missed our pass mark (0.2 eV and 25%, with differences under 50% off and 85% right in sign). RPBE met it. Trends between faces are barely tested. No measured case had a halogen, a precursor or a large ligand, or was on Mo or a silicide. That check is of clean faces. Among spectators only two values were checked, water's binding among O on Ru and CO's barrier to burning among O on Rh (with 0.44 of a layer, against the measured 0.5), and the mean absolute error was 0.18 eV (20% of the mean size) in rev-vdW-DF2, 0.33 (37%) in r²SCAN+rVV10, 0.18 (21%) in optB88-vdW and 0.27 (30%) in RPBE. These are too few for a pass."], "members": [{"member": "none", "note": "On the lowest proposed path DFT couldn't converge this step's saddle, so the barrier is only an estimate, which may be too high or too low.", "r²SCAN+rVV10": 2.1, "optB88-vdW": 1.91, "RPBE": 1.12}, {"member": "H*, 8 in the cell, or 5.0 a nm²", "note": "Its own record lists doubts. ", "rev-vdW-DF2": 1.03, "r²SCAN+rVV10": 1.33, "optB88-vdW": 1.2, "RPBE": 0.29}]}]}